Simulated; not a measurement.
{"formula": "Sr3SbBO3", "space_group": "P6_3/mmc", "property": "point defect", "of": {"defect": "Sb on B's site"}, "method": {"name": "r²SCAN supercell at one k-point, searched from several starting structures in PBEsol, corrected for its size, and set against HSE06's band edges", "program": "VASP 6.6.1, with our DFT code for the band edges and the permittivity, and pydefect 0.10.1 for the correction"}, "notes": ["Charges from +2 to −4 were calculated, in a supercell of 64 atoms whose images lie 10.7 Å apart. There, at one mean-value k-point, away from Γ, VASP relaxed 20 defect structures with PBEsol, and then, with r²SCAN, the best at each charge that the defect held. A relaxation stops, often at its first step in the second functional, once it is predicted to gain under 4 meV more in the first or 8 meV in the second, and that gain is counted. One that runs out of steps may have up to 50 meV left. The size correction (after Kumagai and Oba) uses a static permittivity of 10.4 to 11.3 by axis.", "The band edges are HSE06's, by our DFT code, 2.9 eV apart. Aligned by the mean electrostatic potential, HSE06's valence-band top lies 0.24 eV below r²SCAN's, and its conduction-band bottom 0.12 eV above r²SCAN's, whose gap is 2.57 eV with the supercell's settings. These values leave out spin–orbit coupling, which narrows the ground state's gap by 0.15 eV. Unless it is said below, a deep level stays put while those edges move, so its depth changes by that edge's shift.", "Only the nearest neighbours are listed, so longer bonds may be left out.", "The remaining notes are on the crystal's structure and ground state.", "The gap in r²SCAN is typically 20 to 30% too narrow, by our tests.", "With spin–orbit coupling a gap in r²SCAN is usually too narrow, so it needn't be nearer the real one than the gap without."], "caution": "Some of these results are doubtful; see the notes after them.", "structure": {"cell": {"a": 5.344, "c": 13.673}, "sites": [["Sr", "2b", 0, 0, 0.25], ["Sr", "4f", "1/3", "2/3", 0.6112], ["Sb", "2a", 0, 0, 0], ["B", "2c", "1/3", "2/3", 0.25], ["O", "6h", 0.4829, 0.9658, 0.25]], "relaxed_in": "r²SCAN", "starting_structure": "a calculated one, made by putting other elements into a structure from the Materials Project or the Crystallography Open Database and relaxing it with the learned potential PET-OMat"}, "values": {"stable_charges": null, "transition_levels": null, "formation_energy_with_fermi_level_at_valence_band_top_eV": null, "formation_energy_with_fermi_level_in_mid_gap_eV": null}, "ground_state": {"method": "r²SCAN", "program": "our DFT code", "energy_above_hull_meV_per_atom": 0, "magnetic_order": "none"}, "notes_on_the_results": {"notes": ["The defect's levels aren't settled, since at a charge of −4 the whole cell rearranged. Started from the same rearrangement, the perfect supercell gains nothing that matters in PBEsol, so the rearrangement is the defect's own, and reaches too far for this cell.", "The study goes on without counting those runs of the defect, so none of the numbers below is settled. As the Fermi level rises through the gap, the defect's charge goes from +1 to 0, then −1. (+1/0) lies 0.23 eV above the valence-band top and 2.70 eV below the conduction-band bottom. (0/−1) lies 2.71 eV above the valence-band top and 0.22 eV below the conduction-band bottom.", "At a charge of +1, with one unpaired electron and 76% of the atoms' spin on four Sb, it has 3 O at 1.94 Å, where B had 3 O at 1.38 Å, and lies 1.3 Å off the site. At a charge of 0, it has 3 O at 1.95 Å, where B had 3 O at 1.38 Å, and lies 1.3 Å off the site. At a charge of −1, with one unpaired electron and 53% of the atoms' spin on one Sb and two O, it has 3 O at 1.98 to 2.02 Å, where B had 3 O at 1.38 Å, and lies 1.3 Å off the site.", "Formation energy, not settled: 1.61 eV with the Fermi level in mid-gap (1.38 eV at the valence-band top and 1.39 eV at the conduction-band bottom), under the conditions of growth that favour the defect most, with chemical potentials, counted from the elements at 0 K, of 0.00 eV for Sb and −2.84 eV for B, in equilibrium with elemental Sb and solid SrO from the Materials Project. Under the conditions that favour it least, it costs 4.73 eV more.", "At a charge of +1 the defect can capture an electron from the conduction-band bottom, which frees 2.70 eV. Its luminescence isn't settled, since its levels aren't, so these numbers are only for information. The atoms then move, by 2.0 amu^½ Å in mass-weighted distance, and give 0.32 eV to phonons, so the emission peaks at 2.37 eV. Of that relaxation, 0.16 eV is the correction for the cell's size, mostly for the ions' polarisation beyond it. The motion and its forces are only those within the cell. By the forces that set off that motion, the phonons' mean energy is 49 meV, and so the Huang–Rhys factor is 6.6. That makes the band 0.30 eV wide at half its height in the cold, and 0.34 eV at 300 K. The two states' parabolas cross 4.4 eV up, which is the classical barrier to capture without light. Any error in HSE06's gap passes into these energies.", "At a charge of −2 and −4 at least one starting structure didn't settle, or rearranged the whole cell, and is left out.", "These further numbers aren't settled. Another state at a charge of −4 isn't counted, since the whole cell rearranged. If it is counted, then by r²SCAN's own states, at +2, +1, 0, −1, −2, −3 and −4, (−1/−4) lies 0.11 eV below the conduction-band bottom."], "on_the_method": {"known_error": "This sort of defect wasn't checked systematically, but donors' levels deeper than 0.1 eV were 0.4 eV from measured ones on average, and anion vacancies' 0.6 eV; formation energies were 0.5 eV off for Schottky and Frenkel pairs, nearly all in halides, and a like calculation of neutral oxygen vacancies was 0.8 eV off."}}, "run_times": {"this_property": ["Our DFT code, r²SCAN single point (16 atoms, 50 k-points): 6 s on 4 vCPUs (AMD EPYC 9R45).", "Our DFT code, HSE06 single point with band energies (16 atoms, 50 k-points, bands at 3 k-points): 56 s on 16 vCPUs (AMD EPYC).", "Our DFT code, r²SCAN single point with band energies (16 atoms, 108 k-points, bands at 4 k-points): 11 s on 4 vCPUs (Intel Xeon Platinum 8375C).", "Our DFT code, r²SCAN DFPT Γ-point phonons, permittivity and Born charges with their ground state (16 atoms, 50 k-points, further k-points of its own for the field's response): 5.2 min on 4 vCPUs (Intel Xeon Platinum 8175M).", "pydefect, finite-size charge corrections, 30 runs: 1 to 4 s each on 4 vCPUs, summing to 68 s.", "Its runs, timed or not, include those on the perfect crystal, and any on an element, but not those behind its hull of competing phases."]}}